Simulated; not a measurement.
{"formula": "TaNiSe5", "space_group": "Cmcm", "property": "electric field gradients and quadrupole couplings", "method": {"name": "r²SCAN+rVV10", "program": "our DFT code", "known_error": "In our tests on 74 crystals, 83 quadrupole couplings of various elements lay typically 10% from the measured ones, and within 25% four times in five, though small ones can be far off."}, "notes": ["The gradients are for atoms at rest. Vzz is the tensor's principal value of largest size. A coupling is the size of eQVzz/h, for the isotope's tabulated quadrupole moment Q (Stone, IAEA, INDC(NDS)-0833, 2021). A site's number counts its element's sites in the structure's order.", "Spin–orbit coupling is left out, which can move the gradients at and beside Ta. In our tests it moved some heavy elements' by next to nothing, and Bi's in Bi₂Se₃ by over half.", "The gradient at Ni is less sure than the known error says. In our repeats of gradients over 0.3 × 10²¹ V/m² that passed our other checks, our DFT code's and VASP's sizes differed by over a quarter at 17 of 48 sites of Ni and 12 of 44 of Ir, against 4% of all others."], "caution": "Some of these results are doubtful; see the notes after them.", "values": {"sites": {"Ni": {"Vzz_1e21_V_per_m2": -0.84, "asymmetry": 0.64, "Vzz_axis": "at 53° to its shortest bond (to Se)", "isotope": "61Ni", "quadrupole_coupling_size_MHz": 3.29, "highest_NQR_line_MHz": 1.75}, "Ta": {"Vzz_1e21_V_per_m2": -4.52, "asymmetry": 0.36, "isotope": "181Ta", "quadrupole_coupling_size_MHz": 347, "highest_NQR_line_MHz": 73.3}, "Se1": {"Vzz_1e21_V_per_m2": -13.2, "asymmetry": 0.72}, "Se2": {"Vzz_1e21_V_per_m2": 14.2, "asymmetry": 0.14}, "Se3": {"Vzz_1e21_V_per_m2": -19.5, "asymmetry": 0.27}}}, "structure": {"cell": {"a": 3.437, "b": 12.641, "c": 13.788}, "sites": [["Ni", "4a", 0, 0, 0], ["Ta", "4c", 0, 0.4941, 0.25], ["Se", "4c", 0, 0.8391, 0.25], ["Se", "8f", 0, 0.1023, 0.1441], ["Se", "8f", 0, 0.3969, 0.0742]], "relaxed_in": "r²SCAN+rVV10", "starting_structure": "a guess, made by putting other elements into another crystal's structure, and relaxing or resizing it with learned potentials"}, "ground_state": {"method": "r²SCAN+rVV10", "program": "our DFT code", "energy_above_hull_meV_per_atom": 6, "magnetic_order": "none"}, "notes_on_the_results": {"notes": ["At Ni, a coarser mesh of k-points changes the gradient by 13%.", "By Löwdin's projections, Ni's d orbitals hold 8.69 electrons, and dxy + dx²−y² − (dxz + dyz)/2 − dz² is 0.00, with z along the axis of Vzz. These counts move charge from anions to cations, so they compare only between sites with like neighbours, and to about 0.03 electron. A positive imbalance makes Vzz more positive, but uneven p orbitals, which aren't counted, often outweigh it.", "At Ta, Se1, Se2 and Se3, a coarser mesh of k-points may change the gradient by up to a quarter, or by 0.04 × 10²¹ V/m² where it is small."]}, "run_times": {"this_property": ["Our DFT code, r²SCAN+rVV10 single point with electric field gradients, 2 runs (14 atoms): 18 s (324 k-points) and 32 s (720 k-points) on 16 vCPUs (AMD EPYC).", "Our DFT code, r²SCAN+rVV10 single point (14 atoms, 324 k-points): 29 s on 16 vCPUs (AMD EPYC).", "Together these used 21 vCPU-minutes."]}}